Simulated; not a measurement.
{"formula": "Ag2ZnSiS4", "space_group": "Pc", "property": "point defect", "of": {"defect": "Ag vacancy", "site": ["Ag", "2a", 0, 0.1536, 0]}, "method": {"name": "r²SCAN supercell at one k-point, searched from several starting structures in PBEsol, corrected for its size, and set against HSE06's band edges", "program": "VASP 6.6.1, with our DFT code for the band edges and the permittivity, and pydefect 0.10.1 for the correction", "known_error": "This sort of defect wasn't checked systematically, but donors' levels deeper than 0.1 eV were 0.4 eV from measured ones on average, and anion vacancies' 0.6 eV; formation energies were 0.5 eV off for Schottky and Frenkel pairs, nearly all in halides, and a like calculation of neutral oxygen vacancies was 0.8 eV off."}, "notes": ["Charges from +1 to −1 were calculated, in a supercell of 64 atoms whose images lie 12.1 Å apart. There, at one mean-value k-point, away from Γ, VASP relaxed nine defect structures with PBEsol, and then, with r²SCAN, the best at each charge that the defect held. A relaxation stops, often at its first step in the second functional, once it is predicted to gain under 4 meV more in the first or 8 meV in the second, and that gain is counted. One that runs out of steps may have up to 50 meV left. The size correction (after Kumagai and Oba) uses a static permittivity of 8.5 to 8.7 by axis. Of two sites it is on the one that is lowest at a charge of −1, by 0.04 eV in PBEsol. Its other charges were started only there, and on another site its levels may differ.", "The remaining notes are on the crystal's structure and ground state.", "r²SCAN puts Cu's and Ag's filled d levels too high, so such a compound's gap is typically 0.6 to 1.1 eV too narrow, and can close."], "caution": "Some of these results are doubtful; see the notes after them.", "values": {"host_band_gap_eV": 2.95, "stable_charges": [0, -1], "transition_levels": [{"charges": "0/-1", "above_valence_band_eV": 0.17, "below_conduction_band_eV": 2.78, "kind": "shallow acceptor"}], "formation_energy_with_fermi_level_at_valence_band_top_eV": {"+1": 1.53, "0": 1.27, "-1": 1.44}, "formation_energy_with_fermi_level_in_mid_gap_eV": -0.03, "growth_for_these_energies": {"favours_the_defect": "most", "chemical_potentials_from_elements_at_0_K_eV": {"Ag": -0.34}, "in_equilibrium_with": ["elemental S", "solid SiS₂ from the Materials Project", "solid ZnS from the Materials Project"]}, "opposite_growth": {"chemical_potentials_from_elements_at_0_K_eV": {"Ag": 0.0}, "in_equilibrium_with": ["elemental Ag"], "adds_to_formation_energy_eV": 0.34}}, "structure": {"cell": {"a": 6.427, "b": 6.553, "c": 10.163, "beta": 128.8}, "sites": [["Ag", "2a", 0, 0.1536, 0], ["Ag", "2a", 0.234, 0.3205, 0.7475], ["Zn", "2a", 0.7418, 0.3142, 0.242], ["Si", "2a", 0.4979, 0.184, 0.4951], ["S", "2a", 0.1529, 0.1994, 0.4816], ["S", "2a", 0.4096, 0.3156, 0.2733], ["S", "2a", 0.6124, 0.1265, 0.0075], ["S", "2a", 0.8166, 0.3406, 0.7188]], "relaxed_in": "r²SCAN", "starting_structure": "a calculated one from the Materials Project"}, "ground_state": {"method": "r²SCAN", "program": "our DFT code", "energy_above_hull_meV_per_atom": 0, "magnetic_order": "none"}, "notes_on_the_results": {"notes": ["Aligned by the mean electrostatic potential, HSE06's valence-band top lies 0.52 eV below r²SCAN's, and its conduction-band bottom 0.20 eV above r²SCAN's, whose gap is 2.24 eV with the supercell's settings. Unless it is said below, a deep level stays put while those edges move, so its depth changes by that edge's shift.", "The level (0/−1) is shallow: no deeper state of its hole was found by a search that began in PBEsol, and a hydrogen-like model with a calculated band mass of 0.93 free-electron masses binds it by roughly 0.17 eV. No positive state was found to be stable in the gap (though the crossing (+1/−1) lies only 0.04 eV inside the valence band).", "At a charge of −1, its 4 nearest S (at first 2.55 to 2.61 Å away) move about 0.1 Å inwards.", "At a charge of +1 it or the atoms near it can rearrange, but the best such structure that was found misses being stable by 0.26 eV where it comes nearest: one S atom nearby moves 1.2 Å towards the site, and then has 1 S at 2.13 Å, 1 Si at 2.29 Å and 1 Ag at 2.57 Å, while one other S atom moves 0.8 Å towards the site.", "With the Fermi level less than 1.51 eV below the conduction-band bottom its energy is below zero, so it would form until it had pushed the Fermi level back.", "Only the nearest neighbours are listed, so longer bonds may be left out. HSE06 often makes so wide a gap too narrow, by a few tenths of an eV or, in the widest, by over 2 eV, so levels may lie further from one edge or both than is given, and one just inside the true gap may be missed. The edges' error also passes into the formation energies of charged states, and of those with a shallow or localised carrier."]}, "run_times": {"this_property": ["Our DFT code, r²SCAN single point (16 atoms, 36 k-points): 14 s on 4 vCPUs (AMD EPYC).", "Our DFT code, HSE06 single point with band energies (16 atoms, 36 k-points, bands at 1 k-point): 2.1 min on 16 vCPUs (AMD EPYC).", "Our DFT code, r²SCAN single point with band energies (16 atoms, 60 k-points, bands at 4 k-points): 22 s on 4 vCPUs (AMD EPYC).", "Our DFT code, r²SCAN DFPT Γ-point phonons, permittivity and Born charges with their ground state (16 atoms, 48 k-points, further k-points of its own for the field's response): 1.8 min on 16 vCPUs (AMD EPYC).", "pydefect, finite-size charge corrections, 11 runs: 2 to 3 s each on 4 vCPUs (AMD EPYC), summing to 25 s.", "Its runs, timed or not, include those on the perfect crystal, and any on an element, but not those behind its hull of competing phases."]}}